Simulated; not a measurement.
{"formula": "C20H20CuF6N4P", "space_group": "I-4", "property": "band gap", "method": {"name": "HSE06, without phonons or spin–orbit coupling, but for the values that name the coupling", "program": "dft", "known_error": ""}, "notes": ["Coordinates of k are in the reciprocal axes of the conventional cell."], "structure": {"cell": {"a": 12.279, "c": 6.71}, "sites": [["N", "8g", 0.0768, 0.1072, 0.8273], ["H", "8g", -0.0151, 0.8301, 0.2985], ["H", "8g", -0.0054, 0.2414, 0.937], ["H", "8g", 0.0812, 0.373, 0.7066], ["H", "8g", 0.1071, 0.7285, 0.5243], ["H", "8g", 0.1943, 0.7231, 0.0323], ["Cu", "2a", 0, 0, 0], ["C", "8g", 0.0546, 0.2145, 0.8291], ["C", "8g", 0.0716, 0.847, 0.301], ["C", "8g", 0.1045, 0.288, 0.7022], ["C", "8g", 0.1403, 0.7912, 0.4289], ["C", "8g", 0.1833, 0.2504, 0.5701], ["P", "2c", 0, 0.5, 0.25], ["F", "4f", 0, 0.5, 0.0075], ["F", "8g", 0.0458, 0.3767, 0.2495]], "relaxed_in": "r²SCAN+rVV10", "starting_structure": "a measured one from the Crystallography Open Database"}, "values": {"band_gap_eV": 3.29, "gap_type": "direct", "valence_top_at": "Γ", "conduction_bottom_at": "Γ", "least_direct_gap_eV": 3.29, "band_gap_with_spin_orbit_eV": 3.26}, "ground_state": {"method": "r²SCAN+rVV10", "program": "dft", "energy_above_hull_meV_per_atom": 195, "band_gap_eV": 2.08, "magnetic_order": "none"}, "notes_on_the_results": {"notes": ["The valence bands are as high at a point near k = (0, 0, 0.33), to within 0.01 eV.", "The gap with spin–orbit coupling is HSE06's, less the 0.03 eV that the coupling takes from the gap in r²SCAN on this structure.", "The remaining notes are on the crystal's structure and ground state.", "Its volume ends 6% smaller than in the measured structure from which it began. The calculation leaves out thermal and zero-point expansion."]}, "run_times": {"this_property": ["HSE06 single point with band energies (52 atoms, 24 k-points, bands at 1 k-point): 43 s on 16 vCPUs (AMD EPYC).", "r²SCAN single point (52 atoms, 24 k-points): 19 s on 4 vCPUs (AMD EPYC).", "r²SCAN single point (52 atoms, 81 k-points): 13 s on 16 vCPUs (AMD EPYC).", "r²SCAN single point with band energies, 2 runs (52 atoms, 24 k-points): 9 s (bands at 3 k-points) and 16 s (bands at 26 k-points) on 16 vCPUs.", "r²SCAN+SOC single point with band energies (52 atoms, 24 k-points, with a search for the band edges over many further k-points): 83 s on 16 vCPUs (AMD EPYC).", "Together these used 45 vCPU-minutes.", "Of these, the runs added for a study of the band edges with spin–orbit coupling (methods run: r²SCAN, r²SCAN+SOC) used 34 vCPU-minutes.", "A calculation may also rest on runs that weren't added for it."]}}